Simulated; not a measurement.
{"material": "amorphous CaSnO₃ on 4H-SiC", "family": "amorphous insulators on GaN and silicon carbide", "design": {"channel": "4H-SiC", "host": "Sn", "guest": "Ca", "share": 0.5, "nitrogen": 0}, "what": "one periodic stack of amorphous CaSnO₃ and 4H-SiC(0001), with two interfaces", "formula": "Ca21Sn21C120H24O75Si120", "method": "Quenched from the melt with the learned potential PET-MAD, and partly relaxed in r²SCAN with the channel's inner planes held. The barriers use this stack's line-up, HSE06 edges for the channel, and dielectric-dependent PBE0 edges for the vibrating glass. The channel is two mirrored halves, whose backs are capped with hydrogen and face each other across a gap.", "check_against_measurements": {"summary": "Barriers for holes were compared with 18 photoemission values from three groups, mostly of simple oxides on GaN. A change of insulator within one group's values was 0.63 eV off, against 1.03 eV for predicting no change, but among the metal oxides alone it was hardly better than predicting no change. Barriers for electrons failed the same check (1.6 eV off, no better than no change), and oxynitrides, the interface's own dipole and the other properties are unchecked.", "properties": {"barrier for holes": {"bar": "missed, with an error in a change of 0.63 eV, where 0.5 was allowed and predicting no change gives 1.03", "least_change_taken_as_resolved": "0.65 eV"}}, "failed": {"barrier for electrons": "an error in a change of 1.63 eV, against a bar of 0.50 and 1.60 for predicting no change"}}, "known_limit": "Against 12 measured cases on GaN and SiC, ten of this method's conduction edges were within about 0.8 eV, as often high as low. MgO's was about 3 eV too low, and that of an oxide of Al and Ti 1.5 eV too high. So a change in the barrier for electrons between insulators was no better than predicting none.", "caveats": ["By our own rule, a cell is partly crystallised if its cations' strongest Bragg peak is over half a perfect crystal's. Glassy ones have 0.15 to 0.4 of it, and some lie between.", "The hybrid's gaps of these glasses can miss those of real films by about 2 eV either way. Silica's is 9.9 eV against a measured 8.9 (Afanas'ev and Stesmans, 2000), and MgO's barriers on GaN are 2.3 eV for holes and 0.1 for electrons, against a measured 1.2 and 2.8 (Supardan and colleagues, 2019)."], "quench_ps": 13.8, "partly_crystallised": false, "strongest_bragg_peak_of_the_cations": 0.362, "barriers_ev": {"electrons": -2.38, "holes": 3.411}, "r2scan_gap_at_one_k_point_ev": 0.342, "largest_force_left_ev_angstrom": 0.043, "structure_from_learned_potential": {"lattice_angstrom": [[9.228, 5.328, 0.0], [-9.228, 5.328, 0.0], [0.0, 0.0, 47.586]], "sites_fractional": [["Si", 0.0011, 0.5053, 0.5759], ["Si", 0.1656, 0.8341, 0.5746], ["Si", 0.0036, 0.0019, 0.5774], ["Si", 0.1674, 0.3393, 0.5773], ["Si", 0.3342, 0.6725, 0.5767], ["Si", 0.3336, 0.168, 0.5758], ["Si", 0.5023, 0.5033, 0.578], ["Si", 0.6653, 0.8371, 0.5777], ["Si", 0.5027, 0.0085, 0.5739], ["Si", 0.6697, 0.3382, 0.5753], ["Si", 0.836, 0.674, 0.5771], ["Si", 0.8372, 0.1731, 0.5769], ["C", 0.1679, 0.6688, 0.5622], ["C", 0.3337, 0.0029, 0.5618], ["C", 0.1673, 0.1711, 0.5635], ["C", 0.335, 0.5044, 0.5639], ["C", 0.5011, 0.8384, 0.5628], ["C", 0.5006, 0.3356, 0.563], ["C", 0.6663, 0.6713, 0.5636], ["C", 0.8354, 0.0034, 0.5645], ["C", 0.6715, 0.1722, 0.5622], ["C", 0.8349, 0.5053, 0.5626], ["C", 0.0013, 0.838, 0.562], ["C", 0.0014, 0.3374, 0.5629], ["Si", 0.1667, 0.6666, 0.523], ["Si", 0.3331, 0.0005, 0.5227], ["Si", 0.1665, 0.1674, 0.5236], ["Si", 0.3337, 0.5007, 0.5239], ["Si", 0.5001, 0.8336, 0.5232], ["Si", 0.5, 0.334, 0.5234], ["Si", 0.6663, 0.6675, 0.5239], ["Si", 0.8338, 0.0002, 0.524], ["Si", 0.668, 0.1678, 0.5228], ["Si", 0.8336, 0.5012, 0.5233], ["Si", 0.9997, 0.8341, 0.5231], ["Si", 0.0002, 0.3338, 0.5234], ["C", 0.1667, 0.5, 0.5099], ["C", 0.3333, 0.8333, 0.5099], ["C", 0.1667, 1.0, 0.5099], ["C", 0.3333, 0.3333, 0.5099], ["C", 0.5, 0.6667, 0.5099], ["C", 0.5, 0.1667, 0.5099], ["C", 0.6667, 0.5, 0.5099], ["C", 0.8333, 0.8333, 0.5099], ["C", 0.6667, 1.0, 0.5099], ["C", 0.8333, 0.3333, 0.5099], ["C", 0.0, 0.6667, 0.5099], ["C", 0.0, 0.1667, 0.5099], ["Si", 0.1667, 0.5, 0.4701], ["Si", 0.3333, 0.8333, 0.4701], ["Si", 0.1667, 1.0, 0.4701], ["Si", 0.3333, 0.3333, 0.4701], ["Si", 0.5, 0.6667, 0.4701], ["Si", 0.5, 0.1667, 0.4701], ["Si", 0.6667, 0.5, 0.4701], ["Si", 0.8333, 0.8333, 0.4701], ["Si", 0.6667, 1.0, 0.4701], ["Si", 0.8333, 0.3333, 0.4701], ["Si", 0.0, 0.6667, 0.4701], ["Si", 0.0, 0.1667, 0.4701], ["C", 0.1667, 0.6667, 0.4568], ["C", 0.3333, 0.0, 0.4568], ["C", 0.1667, 0.1667, 0.4568], ["C", 0.3333, 0.5, 0.4568], ["C", 0.5, 0.8333, 0.4568], ["C", 0.5, 0.3333, 0.4568], ["C", 0.6667, 0.6667, 0.4568], ["C", 0.8333, 0.0, 0.4568], ["C", 0.6667, 0.1667, 0.4568], ["C", 0.8333, 0.5, 0.4568], ["C", 0.0, 0.8333, 0.4568], ["C", 0.0, 0.3333, 0.4568], ["Si", 0.1667, 0.6667, 0.4171], ["Si", 0.3333, 0.0, 0.4171], ["Si", 0.1667, 0.1667, 0.4171], ["Si", 0.3333, 0.5, 0.4171], ["Si", 0.5, 0.8333, 0.4171], ["Si", 0.5, 0.3333, 0.4171], ["Si", 0.6667, 0.6667, 0.4171], ["Si", 0.8333, 0.0, 0.4171], ["Si", 0.6667, 0.1667, 0.4171], ["Si", 0.8333, 0.5, 0.4171], ["Si", 0.0, 0.8333, 0.4171], ["Si", 0.0, 0.3333, 0.4171], ["C", 1.0, 0.5, 0.404], ["C", 0.1667, 0.8333, 0.404], ["C", 0.0, 0.0, 0.404], ["C", 0.1667, 0.3333, 0.404], ["C", 0.3333, 0.6667, 0.404], ["C", 0.3333, 0.1667, 0.404], ["C", 0.5, 0.5, 0.404], ["C", 0.6667, 0.8333, 0.404], ["C", 0.5, 1.0, 0.404], ["C", 0.6667, 0.3333, 0.404], ["C", 0.8333, 0.6667, 0.404], ["C", 0.8333, 0.1667, 0.404], ["Si", 1.0, 0.5, 0.3642], ["Si", 0.1667, 0.8333, 0.3642], ["Si", 0.0, 0.0, 0.3642], ["Si", 0.1667, 0.3333, 0.3642], ["Si", 0.3333, 0.6667, 0.3642], ["Si", 0.3333, 0.1667, 0.3642], ["Si", 0.5, 0.5, 0.3642], ["Si", 0.6667, 0.8333, 0.3642], ["Si", 0.5, 1.0, 0.3642], ["Si", 0.6667, 0.3333, 0.3642], ["Si", 0.8333, 0.6667, 0.3642], ["Si", 0.8333, 0.1667, 0.3642], ["C", 0.1667, 0.6667, 0.351], ["C", 0.3333, 0.0, 0.351], ["C", 0.1667, 0.1667, 0.351], ["C", 0.3333, 0.5, 0.351], ["C", 0.5, 0.8333, 0.351], ["C", 0.5, 0.3333, 0.351], ["C", 0.6667, 0.6667, 0.351], ["C", 0.8333, 0.0, 0.351], ["C", 0.6667, 0.1667, 0.351], ["C", 0.8333, 0.5, 0.351], ["C", 0.0, 0.8333, 0.351], ["C", 0.0, 0.3333, 0.351], ["H", 0.1667, 0.6667, 0.3285], ["H", 0.3333, 0.0, 0.3285], ["H", 0.1667, 0.1667, 0.3285], ["H", 0.3333, 0.5, 0.3285], ["H", 0.5, 0.8333, 0.3285], ["H", 0.5, 0.3333, 0.3285], ["H", 0.6667, 0.6667, 0.3285], ["H", 0.8333, 0.0, 0.3285], ["H", 0.6667, 0.1667, 0.3285], ["H", 0.8333, 0.5, 0.3285], ["H", 0.0, 0.8333, 0.3285], ["H", 0.0, 0.3333, 0.3285], ["Si", 0.9983, 0.5019, 0.9977], ["Si", 0.1661, 0.8346, 0.9986], ["Si", 0.0036, 0.0016, 0.0002], ["Si", 0.1646, 0.3373, 0.9986], ["Si", 0.3336, 0.6671, 0.9996], ["Si", 0.3321, 0.1656, 0.0015], ["Si", 0.4943, 0.4961, 0.9979], ["Si", 0.6637, 0.8334, 0.9991], ["Si", 0.4948, 0.9966, 0.0021], ["Si", 0.6615, 0.3296, 0.9993], ["Si", 0.8305, 0.667, 0.9994], ["Si", 0.8322, 0.1645, 0.9987], ["C", 0.1656, 0.6662, 0.0124], ["C", 0.3313, 0.9993, 0.0144], ["C", 0.1668, 0.1699, 0.0132], ["C", 0.3315, 0.5005, 0.013], ["C", 0.4993, 0.8326, 0.0134], ["C", 0.4991, 0.3328, 0.0134], ["C", 0.6623, 0.6664, 0.0123], ["C", 0.8325, 0.9987, 0.0124], ["C", 0.6653, 0.1647, 0.0128], ["C", 0.8299, 0.4976, 0.0121], ["C", 0.9992, 0.8334, 0.0133], ["C", 0.996, 0.3332, 0.0122], ["Si", 0.1661, 0.6661, 0.0521], ["Si", 0.3325, 0.9996, 0.0533], ["Si", 0.1667, 0.1675, 0.0527], ["Si", 0.3329, 0.5, 0.0524], ["Si", 0.4999, 0.8326, 0.053], ["Si", 0.5003, 0.3338, 0.0527], ["Si", 0.6657, 0.6667, 0.0521], ["Si", 0.8332, 0.9995, 0.0524], ["Si", 0.667, 0.1669, 0.0527], ["Si", 0.8328, 0.4994, 0.0521], ["Si", 1.0, 0.8333, 0.0525], ["Si", 0.9993, 0.3336, 0.0521], ["C", 0.1667, 0.5, 0.066], ["C", 0.3333, 0.8333, 0.066], ["C", 0.1667, 1.0, 0.066], ["C", 0.3333, 0.3333, 0.066], ["C", 0.5, 0.6667, 0.066], ["C", 0.5, 0.1667, 0.066], ["C", 0.6667, 0.5, 0.066], ["C", 0.8333, 0.8333, 0.066], ["C", 0.6667, 1.0, 0.066], ["C", 0.8333, 0.3333, 0.066], ["C", 0.0, 0.6667, 0.066], ["C", 0.0, 0.1667, 0.066], ["Si", 0.1667, 0.5, 0.1058], ["Si", 0.3333, 0.8333, 0.1058], ["Si", 0.1667, 1.0, 0.1058], ["Si", 0.3333, 0.3333, 0.1058], ["Si", 0.5, 0.6667, 0.1058], ["Si", 0.5, 0.1667, 0.1058], ["Si", 0.6667, 0.5, 0.1058], ["Si", 0.8333, 0.8333, 0.1058], ["Si", 0.6667, 1.0, 0.1058], ["Si", 0.8333, 0.3333, 0.1058], ["Si", 0.0, 0.6667, 0.1058], ["Si", 0.0, 0.1667, 0.1058], ["C", 0.1667, 0.6667, 0.1191], ["C", 0.3333, 0.0, 0.1191], ["C", 0.1667, 0.1667, 0.1191], ["C", 0.3333, 0.5, 0.1191], ["C", 0.5, 0.8333, 0.1191], ["C", 0.5, 0.3333, 0.1191], ["C", 0.6667, 0.6667, 0.1191], ["C", 0.8333, 0.0, 0.1191], ["C", 0.6667, 0.1667, 0.1191], ["C", 0.8333, 0.5, 0.1191], ["C", 0.0, 0.8333, 0.1191], ["C", 0.0, 0.3333, 0.1191], ["Si", 0.1667, 0.6667, 0.1587], ["Si", 0.3333, 0.0, 0.1587], ["Si", 0.1667, 0.1667, 0.1587], ["Si", 0.3333, 0.5, 0.1587], ["Si", 0.5, 0.8333, 0.1587], ["Si", 0.5, 0.3333, 0.1587], ["Si", 0.6667, 0.6667, 0.1587], ["Si", 0.8333, 0.0, 0.1587], ["Si", 0.6667, 0.1667, 0.1587], ["Si", 0.8333, 0.5, 0.1587], ["Si", 0.0, 0.8333, 0.1587], ["Si", 0.0, 0.3333, 0.1587], ["C", 1.0, 0.5, 0.1719], ["C", 0.1667, 0.8333, 0.1719], ["C", 0.0, 0.0, 0.1719], ["C", 0.1667, 0.3333, 0.1719], ["C", 0.3333, 0.6667, 0.1719], ["C", 0.3333, 0.1667, 0.1719], ["C", 0.5, 0.5, 0.1719], ["C", 0.6667, 0.8333, 0.1719], ["C", 0.5, 1.0, 0.1719], ["C", 0.6667, 0.3333, 0.1719], ["C", 0.8333, 0.6667, 0.1719], ["C", 0.8333, 0.1667, 0.1719], ["Si", 1.0, 0.5, 0.2116], ["Si", 0.1667, 0.8333, 0.2116], ["Si", 0.0, 0.0, 0.2116], ["Si", 0.1667, 0.3333, 0.2116], ["Si", 0.3333, 0.6667, 0.2116], ["Si", 0.3333, 0.1667, 0.2116], ["Si", 0.5, 0.5, 0.2116], ["Si", 0.6667, 0.8333, 0.2116], ["Si", 0.5, 1.0, 0.2116], ["Si", 0.6667, 0.3333, 0.2116], ["Si", 0.8333, 0.6667, 0.2116], ["Si", 0.8333, 0.1667, 0.2116], ["C", 0.1667, 0.6667, 0.2249], ["C", 0.3333, 0.0, 0.2249], ["C", 0.1667, 0.1667, 0.2249], ["C", 0.3333, 0.5, 0.2249], ["C", 0.5, 0.8333, 0.2249], ["C", 0.5, 0.3333, 0.2249], ["C", 0.6667, 0.6667, 0.2249], ["C", 0.8333, 0.0, 0.2249], ["C", 0.6667, 0.1667, 0.2249], ["C", 0.8333, 0.5, 0.2249], ["C", 0.0, 0.8333, 0.2249], ["C", 0.0, 0.3333, 0.2249], ["H", 0.1667, 0.6667, 0.2474], ["H", 0.3333, 0.0, 0.2474], ["H", 0.1667, 0.1667, 0.2474], ["H", 0.3333, 0.5, 0.2474], ["H", 0.5, 0.8333, 0.2474], ["H", 0.5, 0.3333, 0.2474], ["H", 0.6667, 0.6667, 0.2474], ["H", 0.8333, 0.0, 0.2474], ["H", 0.6667, 0.1667, 0.2474], ["H", 0.8333, 0.5, 0.2474], ["H", 0.0, 0.8333, 0.2474], ["H", 0.0, 0.3333, 0.2474], ["O", 0.4797, 0.4839, 0.8558], ["Ca", 0.178, 0.5225, 0.9339], ["Sn", 0.4051, 0.5782, 0.8805], ["O", 0.7242, 0.3619, 0.8527], ["Sn", 0.4631, 0.8357, 0.9359], ["O", 0.8075, 0.1459, 0.8489], ["O", 0.8463, 0.8333, 0.9194], ["Ca", 0.2434, 0.8264, 0.8703], ["O", 0.656, 0.8516, 0.6123], ["O", 0.0128, 0.0007, 0.6122], ["O", 0.9721, 0.5451, 0.8283], ["O", 0.7265, 0.7782, 0.6733], ["Ca", 0.5533, 0.3603, 0.702], ["O", 0.1711, 0.8431, 0.9654], ["Sn", 0.1788, 0.57, 0.8204], ["O", 0.0262, 0.2543, 0.6668], ["O", 0.3998, 0.842, 0.7592], ["Ca", 0.6216, 0.6213, 0.82], ["Sn", 0.8288, 0.3109, 0.8225], ["O", 0.0068, 0.509, 0.6101], ["O", 0.128, 0.9637, 0.8004], ["O", 0.8275, 0.1529, 0.9638], ["Ca", 0.9061, 0.9098, 0.8764], ["Sn", 0.0792, 0.1118, 0.8125], ["O", 0.2371, 0.5663, 0.7796], ["O", 0.2824, 0.7598, 0.913], ["Sn", 0.0047, 0.3648, 0.6357], ["Ca", 0.2021, 0.0283, 0.7073], ["O", 0.6743, 0.3371, 0.6095], ["O", 0.0872, 0.5294, 0.6716], ["O", 0.7993, 0.5507, 0.6942], ["Ca", 0.2141, 0.2257, 0.9355], ["O", 0.1912, 0.1061, 0.6653], ["O", 0.6191, 0.8024, 0.7913], ["O", 0.8317, 0.3235, 0.7819], ["O", 0.1836, 0.2519, 0.7819], ["Sn", 0.3729, 0.3146, 0.7644], ["O", 0.8331, 0.713, 0.8003], ["O", 0.5242, 0.7154, 0.9104], ["O", 0.3049, 0.6449, 0.8542], ["O", 0.1625, 0.8291, 0.6083], ["Ca", 0.2045, 0.3958, 0.6984], ["O", 0.015, 0.0175, 0.9657], ["O", 0.8903, 0.0524, 0.7939], ["O", 0.8383, 0.6811, 0.6103], ["O", 0.3183, 0.2673, 0.7247], ["O", 0.8212, 0.3458, 0.6576], ["Ca", 0.0007, 0.7383, 0.9348], ["Ca", 0.5974, 0.1304, 0.872], ["O", 0.4049, 0.7328, 0.6697], ["Ca", 0.0326, 0.2783, 0.8747], ["O", 0.3443, 0.6106, 0.7251], ["O", 0.7731, 0.5045, 0.9111], ["Ca", 0.0334, 0.339, 0.7687], ["Sn", 0.8881, 0.4146, 0.6978], ["Sn", 0.8867, 0.7635, 0.6919], ["O", 0.9892, 0.4454, 0.8944], ["O", 0.527, 0.2785, 0.6597], ["Sn", 0.8805, 0.531, 0.876], ["Sn", 0.6266, 0.1902, 0.6403], ["O", 0.3322, 0.1591, 0.9671], ["Ca", 0.3739, 0.0107, 0.807], ["Ca", 0.85, 0.0121, 0.6437], ["O", 0.5695, 0.0486, 0.9175], ["Sn", 0.2053, 0.7421, 0.6719], ["O", 0.3327, 0.9233, 0.6521], ["Ca", 0.6327, 0.1597, 0.7598], ["Ca", 0.3536, 0.2412, 0.8684], ["O", 0.6487, 0.3062, 0.9642], ["Ca", 0.6934, 0.5247, 0.6387], ["Sn", 0.4852, 0.8553, 0.6334], ["O", 0.1616, 0.3446, 0.6119], ["O", 0.5121, 0.0252, 0.6085], ["Sn", 0.4776, 0.1449, 0.9426], ["O", 0.0485, 0.4612, 0.7272], ["O", 0.2537, 0.4011, 0.8994], ["O", 0.2162, 0.7767, 0.8191], ["O", 0.64, 0.0227, 0.6561], ["O", 0.6588, 0.8479, 0.9631], ["O", 0.9973, 0.5052, 0.9632], ["Ca", 0.8325, 0.8437, 0.7628], ["O", 0.6161, 0.0801, 0.8085], ["O", 0.1065, 0.1244, 0.853], ["Sn", 0.4684, 0.6942, 0.762], ["O", 0.7097, 0.8331, 0.8477], ["O", 0.0467, 0.6948, 0.7641], ["O", 0.4811, 0.9872, 0.9672], ["O", 0.8281, 0.6678, 0.966], ["O", 0.8443, 0.185, 0.612], ["O", 0.9618, 0.1279, 0.9107], ["Sn", 0.1753, 0.9782, 0.634], ["Sn", 0.5288, 0.6886, 0.695], ["O", 0.6327, 0.7549, 0.7321], ["O", 0.0554, 0.3512, 0.8228], ["O", 0.5032, 0.4939, 0.6118], ["O", 0.2035, 0.8043, 0.711], ["O", 0.4858, 0.4832, 0.9646], ["O", 0.4587, 0.1998, 0.775], ["O", 0.3484, 0.6782, 0.9651], ["O", 0.4885, 0.5198, 0.7756], ["O", 0.9698, 0.9015, 0.7224], ["O", 0.1617, 0.3479, 0.9649], ["Ca", 0.6545, 0.6098, 0.9338], ["O", 0.3849, 0.0557, 0.8536], ["Sn", 0.7119, 0.9698, 0.82], ["Sn", 0.0241, 0.7395, 0.8033], ["Sn", 0.2008, 0.6833, 0.7435], ["O", 0.9984, 0.747, 0.8739], ["O", 0.4497, 0.4875, 0.682], ["O", 0.3249, 0.1543, 0.6102], ["Sn", 0.8518, 0.9944, 0.9418], ["Ca", 0.3372, 0.3253, 0.6409], ["O", 0.4002, 0.1999, 0.911], ["Ca", 0.8328, 0.3409, 0.9347], ["O", 0.045, 0.8025, 0.6646], ["O", 0.7105, 0.2782, 0.7185], ["O", 0.3397, 0.6877, 0.611]]}, "structure_after_r2scan": {"lattice_angstrom": [[9.228, 5.328, 0.0], [-9.228, 5.328, 0.0], [0.0, 0.0, 47.586]], "sites_fractional": [["Si", 0.0005, 0.5036, 0.5756], ["Si", 0.1652, 0.8321, 0.5746], ["Si", 0.0026, 0.9997, 0.5769], ["Si", 0.1663, 0.3362, 0.5777], ["Si", 0.333, 0.6704, 0.5768], ["Si", 0.3331, 0.1654, 0.5753], ["Si", 0.5032, 0.5016, 0.5777], ["Si", 0.6649, 0.8341, 0.5771], ["Si", 0.5013, 0.0053, 0.5735], ["Si", 0.6685, 0.3359, 0.5745], ["Si", 0.8359, 0.6721, 0.5768], ["Si", 0.8355, 0.17, 0.5764], ["C", 0.1674, 0.6672, 0.5624], ["C", 0.333, 0.0005, 0.5618], ["C", 0.1668, 0.1696, 0.5637], ["C", 0.3341, 0.5021, 0.5646], ["C", 0.5002, 0.8358, 0.563], ["C", 0.4996, 0.3338, 0.5628], ["C", 0.6664, 0.6694, 0.5635], ["C", 0.8345, 0.0012, 0.5646], ["C", 0.6701, 0.1694, 0.5621], ["C", 0.8345, 0.5036, 0.5626], ["C", 0.0013, 0.8363, 0.5621], ["C", 0.001, 0.3352, 0.5633], ["Si", 0.1668, 0.6665, 0.5229], ["Si", 0.333, 1.0, 0.5225], ["Si", 0.1665, 0.1674, 0.5235], ["Si", 0.3333, 0.5001, 0.5239], ["Si", 0.4998, 0.8331, 0.5231], ["Si", 0.4997, 0.3336, 0.5231], ["Si", 0.6664, 0.6671, 0.5236], ["Si", 0.8336, 0.9998, 0.5237], ["Si", 0.6678, 0.1673, 0.5226], ["Si", 0.8336, 0.501, 0.5231], ["Si", 0.9998, 0.8338, 0.523], ["Si", 0.0003, 0.3334, 0.5233], ["C", 0.1667, 0.5, 0.5099], ["C", 0.3333, 0.8333, 0.5099], ["C", 0.1667, 1.0, 0.5099], ["C", 0.3333, 0.3333, 0.5099], ["C", 0.5, 0.6667, 0.5099], ["C", 0.5, 0.1667, 0.5099], ["C", 0.6667, 0.5, 0.5099], ["C", 0.8333, 0.8333, 0.5099], ["C", 0.6667, 1.0, 0.5099], ["C", 0.8333, 0.3333, 0.5099], ["C", 0.0, 0.6667, 0.5099], ["C", 0.0, 0.1667, 0.5099], ["Si", 0.1667, 0.5, 0.4701], ["Si", 0.3333, 0.8333, 0.4701], ["Si", 0.1667, 1.0, 0.4701], ["Si", 0.3333, 0.3333, 0.4701], ["Si", 0.5, 0.6667, 0.4701], ["Si", 0.5, 0.1667, 0.4701], ["Si", 0.6667, 0.5, 0.4701], ["Si", 0.8333, 0.8333, 0.4701], ["Si", 0.6667, 1.0, 0.4701], ["Si", 0.8333, 0.3333, 0.4701], ["Si", 0.0, 0.6667, 0.4701], ["Si", 0.0, 0.1667, 0.4701], ["C", 0.1667, 0.6667, 0.4568], ["C", 0.3333, 0.0, 0.4568], ["C", 0.1667, 0.1667, 0.4568], ["C", 0.3333, 0.5, 0.4568], ["C", 0.5, 0.8333, 0.4568], ["C", 0.5, 0.3333, 0.4568], ["C", 0.6667, 0.6667, 0.4568], ["C", 0.8333, 0.0, 0.4568], ["C", 0.6667, 0.1667, 0.4568], ["C", 0.8333, 0.5, 0.4568], ["C", 0.0, 0.8333, 0.4568], ["C", 0.0, 0.3333, 0.4568], ["Si", 0.1667, 0.6667, 0.4171], ["Si", 0.3333, 0.0, 0.4171], ["Si", 0.1667, 0.1667, 0.4171], ["Si", 0.3333, 0.5, 0.4171], ["Si", 0.5, 0.8333, 0.4171], ["Si", 0.5, 0.3333, 0.4171], ["Si", 0.6667, 0.6667, 0.4171], ["Si", 0.8333, 0.0, 0.4171], ["Si", 0.6667, 0.1667, 0.4171], ["Si", 0.8333, 0.5, 0.4171], ["Si", 0.0, 0.8333, 0.4171], ["Si", 0.0, 0.3333, 0.4171], ["C", 1.0, 0.5, 0.404], ["C", 0.1667, 0.8333, 0.404], ["C", 0.0, 0.0, 0.404], ["C", 0.1667, 0.3333, 0.404], ["C", 0.3333, 0.6667, 0.404], ["C", 0.3333, 0.1667, 0.404], ["C", 0.5, 0.5, 0.404], ["C", 0.6667, 0.8333, 0.404], ["C", 0.5, 1.0, 0.404], ["C", 0.6667, 0.3333, 0.404], ["C", 0.8333, 0.6667, 0.404], ["C", 0.8333, 0.1667, 0.404], ["Si", 1.0, 0.5, 0.3642], ["Si", 0.1667, 0.8333, 0.3642], ["Si", 0.0, 0.0, 0.3642], ["Si", 0.1667, 0.3333, 0.3642], ["Si", 0.3333, 0.6667, 0.3642], ["Si", 0.3333, 0.1667, 0.3642], ["Si", 0.5, 0.5, 0.3642], ["Si", 0.6667, 0.8333, 0.3642], ["Si", 0.5, 1.0, 0.3642], ["Si", 0.6667, 0.3333, 0.3642], ["Si", 0.8333, 0.6667, 0.3642], ["Si", 0.8333, 0.1667, 0.3642], ["C", 0.1667, 0.6667, 0.351], ["C", 0.3333, 0.0, 0.351], ["C", 0.1667, 0.1667, 0.351], ["C", 0.3333, 0.5, 0.351], ["C", 0.5, 0.8333, 0.351], ["C", 0.5, 0.3333, 0.351], ["C", 0.6667, 0.6667, 0.351], ["C", 0.8333, 0.0, 0.351], ["C", 0.6667, 0.1667, 0.351], ["C", 0.8333, 0.5, 0.351], ["C", 0.0, 0.8333, 0.351], ["C", 0.0, 0.3333, 0.351], ["H", 0.1667, 0.6667, 0.3285], ["H", 0.3333, 0.0, 0.3285], ["H", 0.1667, 0.1667, 0.3285], ["H", 0.3333, 0.5, 0.3285], ["H", 0.5, 0.8333, 0.3285], ["H", 0.5, 0.3333, 0.3285], ["H", 0.6667, 0.6667, 0.3285], ["H", 0.8333, 0.0, 0.3285], ["H", 0.6667, 0.1667, 0.3285], ["H", 0.8333, 0.5, 0.3285], ["H", 0.0, 0.8333, 0.3285], ["H", 0.0, 0.3333, 0.3285], ["Si", 0.9992, 0.5003, 0.9982], ["Si", 0.1674, 0.8328, 0.9989], ["Si", 0.0046, 0.9993, 0.0006], ["Si", 0.165, 0.3348, 0.999], ["Si", 0.334, 0.6648, 0.0001], ["Si", 0.3333, 0.1638, 0.0018], ["Si", 0.4944, 0.4938, 0.9983], ["Si", 0.6637, 0.8311, 0.9997], ["Si", 0.4951, 0.9943, 0.0025], ["Si", 0.6623, 0.3277, 0.9997], ["Si", 0.8307, 0.6647, 0.0002], ["Si", 0.833, 0.1617, 0.999], ["C", 0.1663, 0.6647, 0.0124], ["C", 0.3318, 0.9975, 0.0144], ["C", 0.1676, 0.168, 0.0131], ["C", 0.3317, 0.4983, 0.013], ["C", 0.4997, 0.8308, 0.0135], ["C", 0.4999, 0.3314, 0.0133], ["C", 0.6624, 0.6643, 0.0123], ["C", 0.8332, 0.9964, 0.0123], ["C", 0.666, 0.1627, 0.0126], ["C", 0.8307, 0.496, 0.0122], ["C", 0.9999, 0.8314, 0.0132], ["C", 0.9965, 0.3314, 0.0121], ["Si", 0.1662, 0.6658, 0.0523], ["Si", 0.3326, 0.9993, 0.0534], ["Si", 0.1671, 0.1673, 0.0529], ["Si", 0.3328, 0.4995, 0.0525], ["Si", 0.4999, 0.8323, 0.0533], ["Si", 0.5004, 0.3335, 0.0528], ["Si", 0.6655, 0.6664, 0.0524], ["Si", 0.8332, 0.999, 0.0526], ["Si", 0.6671, 0.1666, 0.0528], ["Si", 0.8328, 0.4989, 0.0523], ["Si", 0.0002, 0.833, 0.0527], ["Si", 0.9993, 0.3333, 0.0522], ["C", 0.1667, 0.5, 0.066], ["C", 0.3333, 0.8333, 0.066], ["C", 0.1667, 1.0, 0.066], ["C", 0.3333, 0.3333, 0.066], ["C", 0.5, 0.6667, 0.066], ["C", 0.5, 0.1667, 0.066], ["C", 0.6667, 0.5, 0.066], ["C", 0.8333, 0.8333, 0.066], ["C", 0.6667, 1.0, 0.066], ["C", 0.8333, 0.3333, 0.066], ["C", 0.0, 0.6667, 0.066], ["C", 0.0, 0.1667, 0.066], ["Si", 0.1667, 0.5, 0.1058], ["Si", 0.3333, 0.8333, 0.1058], ["Si", 0.1667, 1.0, 0.1058], ["Si", 0.3333, 0.3333, 0.1058], ["Si", 0.5, 0.6667, 0.1058], ["Si", 0.5, 0.1667, 0.1058], ["Si", 0.6667, 0.5, 0.1058], ["Si", 0.8333, 0.8333, 0.1058], ["Si", 0.6667, 1.0, 0.1058], ["Si", 0.8333, 0.3333, 0.1058], ["Si", 0.0, 0.6667, 0.1058], ["Si", 0.0, 0.1667, 0.1058], ["C", 0.1667, 0.6667, 0.1191], ["C", 0.3333, 0.0, 0.1191], ["C", 0.1667, 0.1667, 0.1191], ["C", 0.3333, 0.5, 0.1191], ["C", 0.5, 0.8333, 0.1191], ["C", 0.5, 0.3333, 0.1191], ["C", 0.6667, 0.6667, 0.1191], ["C", 0.8333, 0.0, 0.1191], ["C", 0.6667, 0.1667, 0.1191], ["C", 0.8333, 0.5, 0.1191], ["C", 0.0, 0.8333, 0.1191], ["C", 0.0, 0.3333, 0.1191], ["Si", 0.1667, 0.6667, 0.1587], ["Si", 0.3333, 0.0, 0.1587], ["Si", 0.1667, 0.1667, 0.1587], ["Si", 0.3333, 0.5, 0.1587], ["Si", 0.5, 0.8333, 0.1587], ["Si", 0.5, 0.3333, 0.1587], ["Si", 0.6667, 0.6667, 0.1587], ["Si", 0.8333, 0.0, 0.1587], ["Si", 0.6667, 0.1667, 0.1587], ["Si", 0.8333, 0.5, 0.1587], ["Si", 0.0, 0.8333, 0.1587], ["Si", 0.0, 0.3333, 0.1587], ["C", 1.0, 0.5, 0.1719], ["C", 0.1667, 0.8333, 0.1719], ["C", 0.0, 0.0, 0.1719], ["C", 0.1667, 0.3333, 0.1719], ["C", 0.3333, 0.6667, 0.1719], ["C", 0.3333, 0.1667, 0.1719], ["C", 0.5, 0.5, 0.1719], ["C", 0.6667, 0.8333, 0.1719], ["C", 0.5, 1.0, 0.1719], ["C", 0.6667, 0.3333, 0.1719], ["C", 0.8333, 0.6667, 0.1719], ["C", 0.8333, 0.1667, 0.1719], ["Si", 1.0, 0.5, 0.2116], ["Si", 0.1667, 0.8333, 0.2116], ["Si", 0.0, 0.0, 0.2116], ["Si", 0.1667, 0.3333, 0.2116], ["Si", 0.3333, 0.6667, 0.2116], ["Si", 0.3333, 0.1667, 0.2116], ["Si", 0.5, 0.5, 0.2116], ["Si", 0.6667, 0.8333, 0.2116], ["Si", 0.5, 1.0, 0.2116], ["Si", 0.6667, 0.3333, 0.2116], ["Si", 0.8333, 0.6667, 0.2116], ["Si", 0.8333, 0.1667, 0.2116], ["C", 0.1667, 0.6667, 0.2249], ["C", 0.3333, 0.0, 0.2249], ["C", 0.1667, 0.1667, 0.2249], ["C", 0.3333, 0.5, 0.2249], ["C", 0.5, 0.8333, 0.2249], ["C", 0.5, 0.3333, 0.2249], ["C", 0.6667, 0.6667, 0.2249], ["C", 0.8333, 0.0, 0.2249], ["C", 0.6667, 0.1667, 0.2249], ["C", 0.8333, 0.5, 0.2249], ["C", 0.0, 0.8333, 0.2249], ["C", 0.0, 0.3333, 0.2249], ["H", 0.1667, 0.6667, 0.2474], ["H", 0.3333, 0.0, 0.2474], ["H", 0.1667, 0.1667, 0.2474], ["H", 0.3333, 0.5, 0.2474], ["H", 0.5, 0.8333, 0.2474], ["H", 0.5, 0.3333, 0.2474], ["H", 0.6667, 0.6667, 0.2474], ["H", 0.8333, 0.0, 0.2474], ["H", 0.6667, 0.1667, 0.2474], ["H", 0.8333, 0.5, 0.2474], ["H", 0.0, 0.8333, 0.2474], ["H", 0.0, 0.3333, 0.2474], ["O", 0.4887, 0.4744, 0.8568], ["Ca", 0.1824, 0.5166, 0.9353], ["Sn", 0.4135, 0.5684, 0.8816], ["O", 0.736, 0.3522, 0.8525], ["Sn", 0.472, 0.8298, 0.9371], ["O", 0.8083, 0.1292, 0.8473], ["O", 0.8492, 0.8248, 0.92], ["Ca", 0.2496, 0.8143, 0.8705], ["O", 0.6563, 0.845, 0.6122], ["O", 0.0105, 0.9981, 0.612], ["O", 0.9845, 0.5326, 0.8267], ["O", 0.728, 0.7522, 0.6738], ["Ca", 0.5689, 0.3427, 0.7011], ["O", 0.1741, 0.8402, 0.9654], ["Sn", 0.1938, 0.559, 0.8205], ["O", 0.9855, 0.2487, 0.6726], ["O", 0.3972, 0.8116, 0.7567], ["Ca", 0.6306, 0.6037, 0.82], ["Sn", 0.848, 0.3053, 0.8235], ["O", 0.0071, 0.5071, 0.6099], ["O", 0.1335, 0.9422, 0.7993], ["O", 0.8305, 0.1475, 0.9637], ["Ca", 0.91, 0.8966, 0.8774], ["Sn", 0.0835, 0.0872, 0.8121], ["O", 0.2505, 0.5444, 0.7807], ["O", 0.2966, 0.7511, 0.9123], ["Sn", 0.0006, 0.3583, 0.6347], ["Ca", 0.2072, 0.0052, 0.7034], ["O", 0.6714, 0.3329, 0.6088], ["O", 0.0986, 0.5176, 0.6686], ["O", 0.8149, 0.5297, 0.6964], ["Ca", 0.2162, 0.218, 0.9369], ["O", 0.1819, 0.1069, 0.6646], ["O", 0.6225, 0.7766, 0.7907], ["O", 0.8383, 0.2993, 0.783], ["O", 0.1936, 0.2338, 0.783], ["Sn", 0.3788, 0.292, 0.7637], ["O", 0.8409, 0.6923, 0.7986], ["O", 0.5337, 0.7083, 0.9106], ["O", 0.3199, 0.6368, 0.854], ["O", 0.1636, 0.8271, 0.6087], ["Ca", 0.2088, 0.359, 0.698], ["O", 0.0174, 0.0132, 0.9659], ["O", 0.8968, 0.0314, 0.7933], ["O", 0.8406, 0.6811, 0.6101], ["O", 0.3244, 0.2402, 0.7242], ["O", 0.8187, 0.3502, 0.6551], ["Ca", 0.0, 0.7263, 0.9371], ["Ca", 0.6068, 0.1183, 0.873], ["O", 0.4153, 0.7289, 0.6696], ["Ca", 0.0406, 0.2658, 0.8751], ["O", 0.3448, 0.5786, 0.7246], ["O", 0.7728, 0.4922, 0.9116], ["Ca", 0.0436, 0.3232, 0.7693], ["Sn", 0.8976, 0.3718, 0.6949], ["Sn", 0.8885, 0.7379, 0.693], ["O", 0.9902, 0.4298, 0.8944], ["O", 0.5235, 0.2599, 0.6593], ["Sn", 0.883, 0.5184, 0.8774], ["Sn", 0.6305, 0.1838, 0.6382], ["O", 0.3359, 0.1562, 0.9672], ["Ca", 0.3815, 0.9946, 0.8071], ["Ca", 0.8438, 0.9955, 0.643], ["O", 0.5784, 0.0428, 0.9182], ["Sn", 0.2027, 0.7278, 0.6683], ["O", 0.3314, 0.9206, 0.6535], ["Ca", 0.6419, 0.141, 0.7593], ["Ca", 0.3611, 0.2281, 0.8686], ["O", 0.6508, 0.3041, 0.9641], ["Ca", 0.7032, 0.5197, 0.6376], ["Sn", 0.489, 0.8504, 0.6331], ["O", 0.1579, 0.3361, 0.6134], ["O", 0.5098, 0.0181, 0.6087], ["Sn", 0.4807, 0.1383, 0.9436], ["O", 0.0554, 0.4329, 0.7261], ["O", 0.2584, 0.3918, 0.8995], ["O", 0.2246, 0.7622, 0.8189], ["O", 0.6423, 0.0182, 0.6559], ["O", 0.6585, 0.8442, 0.9628], ["O", 0.9993, 0.5042, 0.9633], ["Ca", 0.833, 0.8229, 0.7618], ["O", 0.6093, 0.0422, 0.8051], ["O", 0.1125, 0.1076, 0.8524], ["Sn", 0.4694, 0.669, 0.7615], ["O", 0.7211, 0.8188, 0.8464], ["O", 0.0535, 0.6586, 0.7638], ["O", 0.4812, 0.9805, 0.9673], ["O", 0.8273, 0.6637, 0.9666], ["O", 0.8396, 0.179, 0.6122], ["O", 0.9669, 0.1153, 0.9104], ["Sn", 0.1722, 0.9776, 0.6333], ["Sn", 0.5281, 0.6683, 0.6942], ["O", 0.6324, 0.7344, 0.7313], ["O", 0.0668, 0.3405, 0.8243], ["O", 0.5094, 0.4935, 0.6116], ["O", 0.1966, 0.7732, 0.7087], ["O", 0.485, 0.4806, 0.9648], ["O", 0.4688, 0.1831, 0.7752], ["O", 0.3502, 0.6738, 0.9654], ["O", 0.4957, 0.497, 0.7744], ["O", 0.9755, 0.8825, 0.7224], ["O", 0.1612, 0.3422, 0.965], ["Ca", 0.6568, 0.6012, 0.935], ["O", 0.3964, 0.0445, 0.8534], ["Sn", 0.7147, 0.9497, 0.8186], ["Sn", 0.0321, 0.7186, 0.8016], ["Sn", 0.2026, 0.6542, 0.7402], ["O", 0.0016, 0.7315, 0.8732], ["O", 0.4513, 0.467, 0.682], ["O", 0.3249, 0.1497, 0.6099], ["Sn", 0.8547, 0.9873, 0.9423], ["Ca", 0.3527, 0.324, 0.6397], ["O", 0.3996, 0.1837, 0.9111], ["Ca", 0.8349, 0.3307, 0.9364], ["O", 0.0478, 0.7995, 0.6647], ["O", 0.7205, 0.2503, 0.7172], ["O", 0.3375, 0.6852, 0.6116]]}, "definitions": "The barrier for holes is the channel's valence edge less the insulator's, and that for electrons is the insulator's conduction edge less the channel's. By our own rule, the glass's valence edge passes over one filled level for every 20 anions, which in oxides usually puts it 0.2 to 0.7 eV under the highest, and with nitrogen can put it further. Its conduction edge passes over up to as many empty levels that are spread over fewer than ten atoms.", "run_times": ["r²SCAN and HSE06 on the channel's crystal (8 atoms): 8 s on 16 vCPUs (Intel Xeon).", "melt, quench and vibrations of the glass with PET-MAD, 6 runs (110 atoms): 1,600 to 2,189 s each on 4 vCPUs (AMD EPYC).", "r²SCAN relaxation of the glass in the DFT code, 6 runs (110 atoms): 118 to 710 s each on 16 vCPUs (AMD EPYC, Intel Xeon).", "levels of the glass in the DFT code, once with HSE06 and twice with dielectric-dependent PBE0, 6 runs (110 atoms): 323 to 599 s each on 16 vCPUs (AMD EPYC).", "melt and quench of the insulator on the channel with PET-MAD, 10 runs (285 atoms): 646 to 2,252 s each on 16 vCPUs (AMD EPYC, Intel Xeon).", "r²SCAN relaxation of the stack in the DFT code, 10 runs (381 atoms): 249 to 651 s each on 16 vCPUs (AMD EPYC, Intel Xeon)."]}